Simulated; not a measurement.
{"formula": "CuClF", "space_group": "Pmmn", "property": "magnetic ground state among collinear orders", "method": {"name": "r²SCAN+U+rVV10 (U = 3 eV on Cu)", "program": "dft", "known_error": "It can choose the wrong order, or give one to a crystal that really has none, and on three antiferromagnets of divalent Cu in our tests, r²SCAN with a U made the strongest coupling 1.3 to 1.9 times the measured one. Its competing phases and elements may have used any of our builds. Put on one zero, their energies agreed within 0.13 meV per atom in nine of ten, but about one magnetic run in fifty ended in another state."}, "notes": ["The moments are spins alone, and a site's is that within a sphere whose radius is about 0.4 of its atom's shortest bond.", "In our tests on five chlorides and bromides, the gap in r²SCAN with a U was up to 1.5 eV too narrow. We have tested no fluoride, whose gap may be several eV too narrow."], "caution": "Some of these results are doubtful; see the notes after them.", "structure": {"origin_choice": 2, "cell": {"a": 3.153, "b": 4.251, "c": 7.765}, "sites": [["Cu", "2a", 0.25, 0.25, 0.1363], ["Cl", "2b", 0.25, 0.75, 0.6624], ["F", "2b", 0.25, 0.75, 0.0301]], "relaxed_in": "r²SCAN+U+rVV10 (U = 3 eV on Cu)", "starting_structure": "a calculated one from the Alexandria database"}, "values": {"magnetic_order": "antiferromagnetic", "kind_of_order_is_decided_in_this_method": true, "net_moment_μB_per_formula_unit": 0.0, "site_moments_μB": {"Cu": [0.68, -0.68], "Cl": [0.17, -0.17, 0.0], "F": [0.07, -0.07, 0.0]}, "list_of_orders": [{"order": "the ground state's order (spins opposed in half of the Cu–Cu pairs at 3.16 Å, 1/4 at 3.39 Å, half at 4.24 Å and 1/4 at 6.23 Å)", "energy_meV_per_magnetic_atom": -6.0}, {"order": "spins opposed in none of the Cu–Cu pairs at 3.16 Å, none at 3.39 Å, none at 4.24 Å and all at 6.23 Å", "energy_meV_per_magnetic_atom": -0.7}, {"order": "parallel spins", "energy_meV_per_magnetic_atom": 0}, {"order": "spins opposed in none of the Cu–Cu pairs at 3.16 Å, half at 3.39 Å, all at 4.24 Å and half at 6.23 Å", "energy_meV_per_magnetic_atom": 0.1}, {"order": "spins opposed in all of the Cu–Cu pairs at 3.16 Å, half at 3.39 Å, all at 4.24 Å and half at 6.23 Å", "energy_meV_per_magnetic_atom": 4.3}]}, "ground_state": {"method": "r²SCAN+U+rVV10", "program": "dft", "energy_above_hull_meV_per_atom": 59}, "notes_on_the_results": {"notes": ["By their coarse meshes of k-points, the list's energies can be several meV off.", "Spins are opposed in half of the Cu–Cu pairs at 3.15 Å and in 1/4 at 3.39 Å. The spins form (110) layers 2.5 Å apart, two up and two down.", "This is the lowest state found from nine collinear starts. The list's distances and energies, per Cu, are from rougher runs with fewer k-points, on the structure relaxed from parallel spins. With the two compared states relaxed and with the full k-points, this state lies 6.4 meV per Cu below parallel spins. The list leaves out further states, from +0.3 up.", "In its magnetic order, a distortion shifts atoms by up to 0.01 Å, which is averaged out in the structure that is given.", "The electrons with a U may settle in several states, and this is the lowest that a search found in this cell."]}}